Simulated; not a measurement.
{"material": "Al₀.₃₇₅Ga₀.₆₂₅N/GaN on AlN(0001)", "family": "junctions of wurtzite nitrides and oxides", "design": {"substrate": "AlN", "face": "0001", "first": "Al0.375Ga0.625N", "second": "GaN"}, "junction": "Al₀.₃₇₅Ga₀.₆₂₅N/GaN on AlN(0001)", "substrate": "AlN", "face": "0001", "method": "VASP. Each layer is strained to the substrate's lattice and relaxed in r²SCAN+rVV10. Its band edges are HSE06's, plus the shift that spin–orbit coupling gives the valence edge in r²SCAN. A superlattice of the two, relaxed in r²SCAN, lines them up. An alloy's conduction edge is the centre of its lowest unfolded valley.", "check_against_measurements": {"summary": "Against ten measured wurtzite junctions, all with GaN or ZnO as one side, changes in the barrier for holes were worse than predicting none. That comes from ScAlN on GaN, which missed a second-hand value (Jin et al., 2020, as quoted by Lonergan et al., 2026) by 0.79 eV. Our DFT code gives the same barrier within 0.01, and the cause is unchecked. Scandium was left out of these rules after that was seen. The other nine missed by 0.07 on average, where their measured barriers average only 0.11 and none is over 0.25, so they miss the bar too. Of four barriers for electrons, two came out at about half the measured value, and one at over twice it. Larger barriers are unchecked, and the gaps weren't scored.", "properties": {"barrier for electrons": {"bar": "missed, with only four measured junctions against the six needed, which were 0.18 eV off on barriers that average 0.33", "least_change_taken_as_resolved": "0.35 eV"}, "barrier for holes": {"bar": "missed, with an error in a change of 0.25 eV, or 0.09 without one junction with scandium, where predicting no change has 0.17 and the bar is half of that", "least_change_taken_as_resolved": "0.35 eV"}}, "failed": {"barrier for holes, counting one junction with scandium, which was then left out of the family": "an error in a change of 0.25 eV, against a bar of 0.09 and 0.17 for predicting no change"}}, "limits": "The atoms are at rest and the interfaces abrupt. Each layer is taken as coherent and uniform, whether or not it could be grown so. This method's gaps are mostly too small, by up to about 0.3 eV in cubic III–V compounds, 0.5 in cubic II–VI ones and 0.9 in ZnO, so it can close a narrow gap that is really open. On this polar face the layers' polarisation gives them fields. The barriers are the steps at the interfaces, without those. An alloy's small cell can split its top valence bands without any strain, which lifts its valence edge. The small cell also mixes the valleys, so the conduction edge can lie 0.3 eV above the cell's lowest level, and is then uncertain by about 0.1. The line-up is the mean over two cuts of the alloy's cell, of which the first is shown.", "definition": "A barrier is the step in energy that a carrier meets in passing from the first layer into the second, as the mean of the superlattice's two interfaces. For electrons it is the second layer's conduction edge less the first's, and for holes the first layer's valence edge less the second's.", "barriers_eV": {"HSE06": {"electrons": -0.449, "holes": -0.36}, "HSE06 with spin–orbit coupling": {"electrons": -0.449, "holes": -0.359}}, "alignment_as_calculated": "of type I, with both carriers in the second layer", "fields_along_0001_in_the_superlattices_layers_MV_per_cm": [1.9, -1.4], "first_layer": {"material": "Al0.375Ga0.625N", "cell": "one special quasirandom structure of 32 atoms", "unstrained_a_by_Vegards_law_A": 3.152, "mean_strain_in_plane_percent": -1.59, "strain_along_growth_axis_percent": 0.94, "mean_tensile_stress_in_plane_GPa": -7.6, "mean_bond_lengths_A": {"Al–N": 1.88, "Ga–N": 1.929}, "band_gap_eV": {"HSE06": 4.134, "HSE06 with spin–orbit coupling": 4.133}, "HSE06_valleys_above_conduction_edge_eV": {"Γ": [0.0], "U": [1.5, 1.5, 1.51], "K": [1.95], "M": [2.58, 2.58, 2.59]}, "r2SCAN_splitting_of_top_two_valence_bands_by_strain_and_the_cells_low_symmetry_eV": 0.017, "structure_before_relaxing": {"cell_A": [[6.204, 0.0, 0.0], [-3.102, 5.373, 0.0], [0.0, 0.0, 10.302]], "symbols": ["Al", "N", "Ga", "N", "Ga", "N", "Al", "N", "Ga", "N", "Al", "N", "Ga", "N", "Ga", "N", "Ga", "N", "Ga", "N", "Ga", "N", "Al", "N", "Ga", "N", "Ga", "N", "Al", "N", "Al", "N"], "positions_A": [[-0.0, 1.791, 1.288], [-0.0, 1.791, 3.219], [1.551, 0.895, 3.863], [1.551, 0.895, 0.644], [-0.0, 1.791, 6.439], [-0.0, 1.791, 8.371], [1.551, 0.895, 9.015], [1.551, 0.895, 5.795], [-1.551, 4.477, 1.288], [-1.551, 4.477, 3.219], [-0.0, 3.582, 3.863], [-0.0, 3.582, 0.644], [-1.551, 4.477, 6.439], [-1.551, 4.477, 8.371], [-0.0, 3.582, 9.015], [-0.0, 3.582, 5.795], [3.102, 1.791, 1.288], [3.102, 1.791, 3.219], [4.653, 0.895, 3.863], [4.653, 0.895, 0.644], [3.102, 1.791, 6.439], [3.102, 1.791, 8.371], [4.653, 0.895, 9.015], [4.653, 0.895, 5.795], [1.551, 4.477, 1.288], [1.551, 4.477, 3.219], [3.102, 3.582, 3.863], [3.102, 3.582, 0.644], [1.551, 4.477, 6.439], [1.551, 4.477, 8.371], [3.102, 3.582, 9.015], [3.102, 3.582, 5.795]]}, "structure_after_relaxing": {"cell_A": [[6.204, 0.0, 0.0], [-3.102, 5.373, 0.0], [0.0, 0.0, 10.3]], "symbols": ["Al", "N", "Ga", "N", "Ga", "N", "Al", "N", "Ga", "N", "Al", "N", "Ga", "N", "Ga", "N", "Ga", "N", "Ga", "N", "Ga", "N", "Al", "N", "Ga", "N", "Ga", "N", "Al", "N", "Al", "N"], "positions_A": [[-0.002, 1.787, 1.276], [-0.003, 1.83, 3.174], [1.545, 0.9, 3.856], [1.513, 0.913, 0.612], [-0.001, 1.796, 6.455], [0.001, 1.753, 8.398], [1.548, 0.896, 9.023], [1.553, 0.899, 5.792], [-1.556, 4.478, 1.284], [-1.52, 4.456, 3.233], [0.002, 3.575, 3.859], [0.002, 3.544, 0.656], [-1.544, 4.475, 6.453], [-1.58, 4.498, 8.402], [0.006, 3.583, 9.019], [0.035, 3.598, 5.761], [3.104, 1.792, 1.258], [3.105, 1.794, 3.199], [4.658, 0.897, 3.867], [4.69, 0.911, 0.602], [3.104, 1.788, 6.479], [3.101, 1.787, 8.437], [4.657, 0.889, 9.01], [4.652, 0.859, 5.815], [1.554, 4.48, 1.285], [1.519, 4.459, 3.228], [3.099, 3.582, 3.881], [3.099, 3.588, 0.578], [1.545, 4.476, 6.447], [1.58, 4.498, 8.344], [3.096, 3.587, 8.996], [3.069, 3.597, 5.827]]}}, "second_layer": {"material": "GaN", "cell": "four atoms", "unstrained_a_by_Vegards_law_A": 3.182, "mean_strain_in_plane_percent": -2.51, "strain_along_growth_axis_percent": 1.23, "mean_tensile_stress_in_plane_GPa": -12.4, "mean_bond_lengths_A": {"Ga–N": 1.922}, "band_gap_eV": {"HSE06": 3.326, "HSE06 with spin–orbit coupling": 3.325}, "HSE06_valleys_above_conduction_edge_eV": {"Γ": [0.0], "U": [1.97, 1.97, 1.97], "K": [2.61], "M": [3.36, 3.36, 3.36]}, "r2SCAN_splitting_of_top_two_valence_bands_eV": 0.005, "structure_before_relaxing": {"cell_A": [[3.102, 0.0, 0.0], [-1.551, 2.686, 0.0], [0.0, 0.0, 5.261]], "symbols": ["Ga", "N", "Ga", "N"], "positions_A": [[-0.0, 1.791, 1.315], [-0.0, 1.791, 3.288], [1.551, 0.895, 3.946], [1.551, 0.895, 0.658]]}, "structure_after_relaxing": {"cell_A": [[3.102, 0.0, 0.0], [-1.551, 2.686, 0.0], [0.0, 0.0, 5.245]], "symbols": ["Ga", "N", "Ga", "N"], "positions_A": [[0.0, 1.791, 1.324], [-0.0, 1.791, 3.265], [1.551, 0.895, 3.947], [1.551, 0.895, 0.643]]}}, "superlattice_before_relaxing": {"cell_A": [[6.204, 0.0, 0.0], [-3.102, 5.373, 0.0], [0.0, 0.0, 31.185]], "symbols": ["Al", "N", "Ga", "N", "Ga", "N", "Al", "N", "Ga", "N", "Al", "N", "Ga", "N", "Ga", "N", "Ga", "N", "Ga", "N", "Ga", "N", "Al", "N", "Ga", "N", "Ga", "N", "Al", "N", "Al", "N", "Al", "N", "Ga", "N", "Ga", "N", "Al", "N", "Ga", "N", "Ga", "N", "Ga", "N", "Ga", "N", "Ga", "N", "Ga", "N", "Ga", "N", "Ga", "N", "Ga", "N", "Ga", "N", "Ga", "N", "Ga", "N", "Ga", "N", "Ga", "N", "Ga", "N", "Ga", "N", "Ga", "N", "Ga", "N", "Ga", "N", "Ga", "N", "Ga", "N", "Ga", "N", "Ga", "N", "Ga", "N", "Ga", "N", "Ga", "N", "Ga", "N", "Ga", "N"], "positions_A": [[-0.002, 1.787, 1.276], [-0.003, 1.83, 3.174], [1.545, 0.9, 3.856], [1.513, 0.913, 0.612], [-0.001, 1.796, 6.455], [0.001, 1.753, 8.398], [1.548, 0.896, 9.023], [1.553, 0.899, 5.792], [-1.556, 4.478, 1.284], [-1.52, 4.456, 3.233], [0.002, 3.575, 3.859], [0.002, 3.544, 0.656], [-1.544, 4.475, 6.453], [-1.58, 4.498, 8.402], [0.006, 3.583, 9.019], [0.035, 3.598, 5.761], [3.104, 1.792, 1.258], [3.105, 1.794, 3.199], [4.658, 0.897, 3.867], [4.69, 0.911, 0.602], [3.104, 1.788, 6.479], [3.101, 1.787, 8.437], [4.657, 0.889, 9.01], [4.652, 0.859, 5.815], [1.554, 4.48, 1.285], [1.519, 4.459, 3.228], [3.099, 3.582, 3.881], [3.099, 3.588, 0.578], [1.545, 4.476, 6.447], [1.58, 4.498, 8.344], [3.096, 3.587, 8.996], [3.069, 3.597, 5.827], [-0.002, 1.787, 11.576], [-0.003, 1.83, 13.474], [1.545, 0.9, 14.156], [1.513, 0.913, 10.913], [-1.556, 4.478, 11.584], [-1.52, 4.456, 13.534], [0.002, 3.575, 14.159], [0.002, 3.544, 10.956], [3.104, 1.792, 11.558], [3.105, 1.794, 13.499], [4.658, 0.897, 14.168], [4.69, 0.911, 10.902], [1.554, 4.48, 11.586], [1.519, 4.459, 13.528], [3.099, 3.582, 14.182], [3.099, 3.588, 10.879], [0.0, 1.791, 16.775], [-0.0, 1.791, 18.715], [1.551, 0.895, 19.397], [1.551, 0.895, 16.093], [0.0, 1.791, 22.02], [-0.0, 1.791, 23.96], [1.551, 0.895, 24.642], [1.551, 0.895, 21.338], [0.0, 1.791, 27.264], [-0.0, 1.791, 29.205], [1.551, 0.895, 29.887], [1.551, 0.895, 26.583], [-1.551, 4.477, 16.775], [-1.551, 4.477, 18.715], [-0.0, 3.582, 19.397], [-0.0, 3.582, 16.093], [-1.551, 4.477, 22.02], [-1.551, 4.477, 23.96], [-0.0, 3.582, 24.642], [-0.0, 3.582, 21.338], [-1.551, 4.477, 27.264], [-1.551, 4.477, 29.205], [-0.0, 3.582, 29.887], [-0.0, 3.582, 26.583], [3.102, 1.791, 16.775], [3.102, 1.791, 18.715], [4.653, 0.895, 19.397], [4.653, 0.895, 16.093], [3.102, 1.791, 22.02], [3.102, 1.791, 23.96], [4.653, 0.895, 24.642], [4.653, 0.895, 21.338], [3.102, 1.791, 27.264], [3.102, 1.791, 29.205], [4.653, 0.895, 29.887], [4.653, 0.895, 26.583], [1.551, 4.477, 16.775], [1.551, 4.477, 18.715], [3.102, 3.582, 19.397], [3.102, 3.582, 16.093], [1.551, 4.477, 22.02], [1.551, 4.477, 23.96], [3.102, 3.582, 24.642], [3.102, 3.582, 21.338], [1.551, 4.477, 27.264], [1.551, 4.477, 29.205], [3.102, 3.582, 29.887], [3.102, 3.582, 26.583]]}, "superlattice_after_relaxing": {"cell_A": [[6.204, 0.0, 0.0], [-3.102, 5.373, 0.0], [0.0, 0.0, 31.185]], "symbols": ["Al", "N", "Ga", "N", "Ga", "N", "Al", "N", "Ga", "N", "Al", "N", "Ga", "N", "Ga", "N", "Ga", "N", "Ga", "N", "Ga", "N", "Al", "N", "Ga", "N", "Ga", "N", "Al", "N", "Al", "N", "Al", "N", "Ga", "N", "Ga", "N", "Al", "N", "Ga", "N", "Ga", "N", "Ga", "N", "Ga", "N", "Ga", "N", "Ga", "N", "Ga", "N", "Ga", "N", "Ga", "N", "Ga", "N", "Ga", "N", "Ga", "N", "Ga", "N", "Ga", "N", "Ga", "N", "Ga", "N", "Ga", "N", "Ga", "N", "Ga", "N", "Ga", "N", "Ga", "N", "Ga", "N", "Ga", "N", "Ga", "N", "Ga", "N", "Ga", "N", "Ga", "N", "Ga", "N"], "positions_A": [[-0.001, 1.795, 1.288], [-0.003, 1.834, 3.182], [1.544, 0.9, 3.867], [1.514, 0.913, 0.645], [-0.0, 1.797, 6.465], [0.001, 1.754, 8.402], [1.548, 0.897, 9.027], [1.552, 0.899, 5.799], [-1.547, 4.474, 1.296], [-1.517, 4.455, 3.242], [0.003, 3.576, 3.873], [-0.0, 3.541, 0.632], [-1.543, 4.476, 6.463], [-1.579, 4.499, 8.407], [0.007, 3.583, 9.028], [0.036, 3.599, 5.769], [3.104, 1.79, 1.284], [3.105, 1.794, 3.217], [4.66, 0.897, 3.88], [4.69, 0.914, 0.641], [3.104, 1.789, 6.486], [3.102, 1.788, 8.439], [4.657, 0.889, 9.014], [4.653, 0.859, 5.822], [1.547, 4.476, 1.293], [1.517, 4.458, 3.234], [3.099, 3.584, 3.892], [3.103, 3.585, 0.618], [1.546, 4.476, 6.456], [1.58, 4.498, 8.347], [3.096, 3.587, 9.002], [3.069, 3.599, 5.833], [-0.001, 1.786, 11.576], [-0.001, 1.827, 13.468], [1.543, 0.9, 14.165], [1.513, 0.915, 10.91], [-1.556, 4.481, 11.585], [-1.52, 4.459, 13.527], [-0.001, 3.573, 14.15], [0.002, 3.545, 10.959], [3.103, 1.792, 11.562], [3.102, 1.792, 13.498], [4.66, 0.9, 14.168], [4.69, 0.911, 10.902], [1.555, 4.482, 11.591], [1.519, 4.46, 13.531], [3.102, 3.582, 14.178], [3.099, 3.588, 10.88], [-0.0, 1.799, 16.773], [-0.0, 1.794, 18.715], [1.55, 0.894, 19.39], [1.549, 0.897, 16.105], [-0.0, 1.79, 22.013], [-0.0, 1.79, 23.955], [1.552, 0.895, 24.631], [1.55, 0.894, 21.333], [0.0, 1.79, 27.248], [0.0, 1.79, 29.187], [1.547, 0.896, 29.879], [1.552, 0.895, 26.573], [-1.542, 4.472, 16.767], [-1.548, 4.476, 18.711], [-0.001, 3.582, 19.397], [-0.001, 3.577, 16.04], [-1.552, 4.477, 22.013], [-1.552, 4.477, 23.955], [-0.0, 3.582, 24.631], [-0.0, 3.582, 21.338], [-1.55, 4.478, 27.252], [-1.549, 4.479, 29.196], [-0.0, 3.578, 29.872], [-0.0, 3.582, 26.573], [3.101, 1.789, 16.781], [3.101, 1.79, 18.719], [4.653, 0.894, 19.39], [4.654, 0.897, 16.106], [3.102, 1.791, 22.009], [3.102, 1.791, 23.952], [4.652, 0.895, 24.631], [4.653, 0.894, 21.333], [3.102, 1.789, 27.256], [3.102, 1.788, 29.2], [4.657, 0.897, 29.877], [4.652, 0.895, 26.573], [1.541, 4.472, 16.767], [1.547, 4.475, 18.711], [3.102, 3.583, 19.387], [3.102, 3.581, 16.113], [1.552, 4.477, 22.013], [1.552, 4.477, 23.955], [3.102, 3.581, 24.634], [3.102, 3.582, 21.331], [1.55, 4.478, 27.252], [1.549, 4.479, 29.196], [3.102, 3.583, 29.866], [3.102, 3.581, 26.578]]}, "run_times": ["r²SCAN+rVV10 relaxation of a strained layer in VASP, 2 runs (4 to 32 atoms): 96 to 836 s each on 16 vCPUs (AMD EPYC).", "r²SCAN and HSE06 levels of a strained layer in VASP, 2 runs (4 to 32 atoms): 417 to 1,508 s each on 16 vCPUs (AMD EPYC).", "r²SCAN levels of a strained layer, without and with spin–orbit coupling, in VASP, 2 runs (4 to 32 atoms): 74 to 513 s each on 16 vCPUs (AMD EPYC).", "r²SCAN relaxation of the superlattice in VASP, 2 runs (96 atoms): 925 to 4,771 s each on 60 vCPUs (Intel Xeon)."]}